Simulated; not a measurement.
{"formula": "Y4MgZn5", "space_group": "P4/mmm", "property": "electric field gradients and quadrupole couplings", "method": {"name": "r²SCAN", "program": "dft", "known_error": "In our tests on 74 crystals, 83 quadrupole couplings of various elements lay typically 10% from the measured ones, and within 25% four times in five, though small ones can be far off."}, "notes": ["The gradients are for atoms at rest. Vzz is the tensor's principal value of largest size. A coupling is the size of eQVzz/h, for the isotope's tabulated quadrupole moment Q (Stone, IAEA, INDC(NDS)-0833, 2021). A site's number counts its element's sites in the structure's order."], "caution": "Some of these results are doubtful; see the notes after them.", "values": {"sites": {"Y1": {"Vzz_1e21_V_per_m2": -2.0, "asymmetry": 0.0}, "Y2": {"Vzz_1e21_V_per_m2": -0.18, "asymmetry": 0.0}, "Mg": {"Vzz_1e21_V_per_m2": -0.87, "asymmetry": 0.0, "isotope": "25Mg", "quadrupole_coupling_size_MHz": 4.16, "highest_NQR_line_MHz": 1.25}, "Zn1": {"Vzz_1e21_V_per_m2": -0.54, "asymmetry": 0.0, "Vzz_axis": "along c", "isotope": "67Zn", "quadrupole_coupling_size_MHz": 1.6, "highest_NQR_line_MHz": 0.479}, "Zn2": {"Vzz_1e21_V_per_m2": -1.77, "asymmetry": 0.0, "Vzz_axis": "along c (towards a neighbouring Zn)", "isotope": "67Zn", "quadrupole_coupling_size_MHz": 5.21, "highest_NQR_line_MHz": 1.56}, "Zn3": {"Vzz_1e21_V_per_m2": 0.49, "asymmetry": 0.0, "Vzz_axis": "along c", "isotope": "67Zn", "quadrupole_coupling_size_MHz": 1.45, "highest_NQR_line_MHz": 0.434}}}, "structure": {"cell": {"a": 3.512, "c": 17.508}, "sites": [["Y", "2g", 0, 0, 0.1921], ["Y", "2g", 0, 0, 0.3972], ["Mg", "1a", 0, 0, 0], ["Zn", "1d", 0.5, 0.5, 0.5], ["Zn", "2h", 0.5, 0.5, 0.0857], ["Zn", "2h", 0.5, 0.5, 0.2953]], "relaxed_in": "r²SCAN", "starting_structure": "a calculated one from the Alexandria database"}, "ground_state": {"method": "r²SCAN", "program": "dft", "energy_above_hull_meV_per_atom": 61, "magnetic_order": "none"}, "notes_on_the_results": {"notes": ["At Zn3, a coarser mesh of k-points changes the gradient by 9%.", "At Y1, Y2 and Mg, a coarser mesh of k-points may change the gradient by up to a quarter, or by 0.04 × 10²¹ V/m² where it is small."]}, "run_times": {"this_property": ["r²SCAN single point with electric field gradients, 2 runs (10 atoms): 12 s (900 k-points) and 18 s (1,944 k-points) on 16 vCPUs (AMD EPYC)."]}}